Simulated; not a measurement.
{"material": "amorphous SiO₂/largely crystalline HfO₂ with an oxide layer of 75% Ba and 25% B", "family": "dipole layers between amorphous silica and largely crystalline hafnia", "design": {"dopant": "B", "codopant": "Ba", "share": 75}, "added_cations_1e14_per_cm2": {"B": 1.81, "Ba": 5.44}, "method": "Learned potentials made this structure. NEP89 quenched the two films, and PET-MAD relaxed them, and then, with every mass set to 25 u, melted the middle of the stack at 5000 K, held it at 3200 K for 4.5 ps, cooled it to 1400 K in 9 ps and then to 100 K, and relaxed it. r²SCAN at 500 eV (PAW, Γ point, dipole correction) then relaxed it for up to 12 steps, towards 0.12 eV/Å. Atoms tagged 0 stayed where the potentials put them, and those tagged 2 moved as one body. The undoped stacks' and crystalline oxides' values were calculated beforehand in the DFT code, with the same PAW files. A threshold shift is the vacuum step of a blank, which is the same stack with a layer of HfO₂, less this stack's.", "check_against_measurements": "This method missed its check: for six elements, differences between mean shifts were 0.32 V off, where 0.25 was allowed and predicting no change gives 0.44. That supports a large change's direction, and not its size. The other quantities are unchecked. No measured shift was compared for B. No measured shift was compared for Ba.", "limits": "There is no silicon channel, gate metal or fixed charge, and the layer was put at the interface by hand. The potentials have no explicit long-range electrostatics. PET-MAD's energies favour large dipoles more than r²SCAN's do, so it probably exaggerates differences between layers. The slab's free faces can set its gap. The melt's height is fixed by an assumed volume for each oxide, which the added thickness mostly repeats.", "note": "This is one small glass. Its step scatters from glass to glass by 0.6 to 1.2 V, depending on the layer, so only the mean of many is a prediction. A state's shares are as the DFT code divides it among the atoms, and another division would give other shares.", "zero_of_the_shifts": "The blank only adds HfO₂ to HfO₂, which should shift nothing, yet its vacuum step lies 0.26 ± 0.05 V from that of the stack with no layer, for an unknown cause. So the zero of these shifts is unsure by about that much, and those from the blank were mostly more negative than the measured ones.", "threshold_shift_of_all_cells_V": {"mean": -1.201, "standard_error": 0.093, "cells": 127, "mean_from_the_stack_with_no_layer": -0.94}, "r2SCAN": {"vacuum_step_hafnia_less_silica_eV": -0.804, "slab_gap_eV": 4.374, "highest_filled_state_shares": {"Si": 0.0, "O": 0.93, "Hf": 0.02, "Ba": 0.03, "B": 0.02}, "lowest_empty_state_shares": {"Si": 0.05, "O": 0.5, "Hf": 0.34, "Ba": 0.11, "B": 0.01}, "threshold_shift_V": -0.589, "largest_force_left_eV_per_angstrom": 0.422, "dopants": {"B": {"effective_coordination_number": 2.97, "oxygen_bond_angstrom": 1.373, "share_of_its_oxygens_on_Si": 0.0, "share_of_its_oxygens_on_Hf": 0.67}, "Ba": {"effective_coordination_number": 5.53, "oxygen_bond_angstrom": 2.69, "share_of_its_oxygens_on_Si": 0.36, "share_of_its_oxygens_on_Hf": 0.68}}, "Si_O_Si_bridges": 45, "oxygens_on_one_Si": 6, "O_O_bonds": 0}, "structure_from_the_learned_potentials": {"cell_angstrom": [10.5, 10.5, 29.0], "elements": "Si O O O O O O O O O Si Si O Si O O O O O Si O O Si Si Si O O Si O O O O O Si Si Si Si O O O Si O Si O O Si O Si O O O O O O O Si Si O O Si O Si Si O O Si O O O O O Si Hf Hf O Hf Hf O O O Hf O Hf O O O O O O O O O O O Hf Hf O O O O O O O O O O O Hf O O O Hf O Hf Hf O Hf O O Hf O Hf Hf O O Hf O O Hf O O Hf Hf O Hf O O O Hf O Hf O O Hf Ba O B O Ba Ba O Ba O O Ba O O O O B Ba", "tags": "01001000000011111010000110011010001111010101011010101011001001100001111011121212221222222221112211222112122112121211121212221112211121211112122111111111111111111", "positions_angstrom": [[1.001, 0.464, 6.038], [0.756, 9.158, 9.72], [0.733, 9.462, 5.411], [10.414, 1.648, 5.696], [2.772, 8.637, 11.444], [9.079, 9.995, 8.375], [3.467, 5.588, 7.25], [7.79, 6.24, 5.05], [2.524, 7.428, 5.425], [0.857, 7.606, 7.363], [3.625, 1.691, 6.501], [9.263, 5.832, 5.632], [9.882, 1.965, 12.549], [4.161, 9.477, 11.605], [6.585, 1.395, 12.138], [6.734, 4.015, 11.488], [7.174, 6.573, 11.4], [1.061, 4.887, 7.599], [3.362, 8.666, 15.068], [0.24, 6.236, 7.992], [2.949, 3.075, 6.988], [9.174, 3.035, 7.729], [0.988, 7.881, 5.76], [7.833, 5.124, 10.995], [2.429, 3.808, 11.055], [4.939, 6.402, 5.102], [7.831, 2.153, 5.672], [4.225, 10.019, 14.64], [0.052, 6.347, 9.578], [4.55, 7.909, 7.182], [5.237, 2.119, 9.907], [6.599, 3.22, 7.729], [0.977, 0.293, 7.644], [2.572, 4.368, 7.862], [0.424, 1.393, 11.51], [0.063, 10.401, 8.915], [0.184, 6.053, 11.152], [7.463, 8.986, 10.249], [10.41, 6.859, 5.04], [5.379, 8.36, 11.808], [3.802, 6.824, 6.217], [7.811, 2.342, 9.928], [9.294, 2.764, 6.106], [8.02, 4.862, 9.408], [5.089, 1.95, 5.834], [6.431, 7.822, 10.707], [2.749, 4.084, 9.449], [7.906, 3.385, 8.706], [0.775, 10.299, 12.053], [3.947, 0.714, 7.735], [3.657, 3.936, 12.022], [9.305, 6.053, 7.257], [10.381, 1.088, 9.987], [6.349, 5.993, 7.212], [1.712, 2.349, 11.249], [6.514, 2.408, 10.95], [7.565, 9.588, 8.706], [6.233, 4.165, 5.275], [0.423, 7.55, 11.83], [6.339, 5.727, 5.605], [6.504, 0.295, 8.48], [5.001, 0.746, 9.036], [1.178, 8.922, 11.265], [2.498, 0.951, 5.59], [7.126, 8.416, 7.686], [6.422, 2.822, 6.142], [9.533, 4.225, 5.38], [9.307, 5.307, 11.699], [5.595, 7.204, 9.485], [1.367, 5.033, 11.488], [4.452, 10.19, 10.175], [5.906, 7.376, 7.917], [1.792, 2.829, 19.852], [8.776, 2.776, 19.808], [8.742, 1.348, 15.37], [8.826, 7.052, 23.531], [5.448, 8.221, 19.762], [1.823, 8.306, 21.947], [1.893, 9.42, 18.275], [1.826, 0.332, 22.142], [3.575, 9.718, 22.431], [5.325, 8.306, 21.949], [7.182, 5.547, 18.595], [0.079, 5.902, 23.955], [3.575, 3.095, 23.902], [8.826, 5.58, 22.145], [0.076, 8.342, 23.904], [5.324, 3.056, 21.946], [7.072, 3.094, 23.901], [7.075, 8.345, 23.906], [3.577, 0.655, 23.955], [3.378, 6.544, 16.868], [3.733, 7.022, 19.933], [10.496, 1.573, 19.998], [3.576, 4.467, 22.431], [0.076, 9.717, 22.433], [8.983, 9.479, 18.285], [1.392, 6.642, 18.843], [0.076, 3.094, 23.9], [7.075, 0.655, 23.96], [1.826, 3.057, 21.946], [7.013, 9.49, 20.251], [1.937, 4.141, 18.233], [3.576, 5.904, 23.958], [5.843, 7.096, 18.029], [8.825, 8.306, 21.949], [5.328, 0.331, 22.141], [0.148, 0.148, 18.498], [7.047, 6.962, 20.127], [5.324, 5.581, 22.142], [5.222, 4.499, 18.401], [7.075, 9.717, 22.435], [0.124, 9.193, 20.261], [1.827, 7.052, 23.529], [5.311, 2.902, 19.746], [7.072, 4.234, 20.289], [4.83, 7.884, 16.417], [8.825, 0.33, 22.146], [3.616, 9.525, 20.302], [5.326, 1.802, 23.529], [8.767, 4.099, 18.328], [8.825, 1.803, 23.531], [5.325, 7.052, 23.531], [7.074, 5.906, 23.955], [3.572, 1.693, 20.2], [3.528, 0.369, 18.666], [7.055, 1.814, 19.565], [0.076, 0.655, 23.956], [1.827, 1.804, 23.529], [0.129, 4.177, 20.236], [1.884, 1.481, 18.218], [1.984, 8.204, 19.887], [7.074, 4.468, 22.43], [5.704, 9.53, 15.193], [0.077, 4.468, 22.43], [5.8, 6.628, 15.253], [4.802, 1.8, 18.006], [6.916, 4.818, 14.282], [8.665, 8.278, 19.825], [1.828, 5.582, 22.139], [0.007, 5.221, 18.224], [3.572, 8.346, 23.901], [8.825, 3.056, 21.947], [3.435, 5.54, 18.635], [3.179, 2.945, 16.161], [3.701, 0.804, 15.41], [6.728, 5.589, 15.387], [3.48, 4.222, 20.312], [8.249, 0.06, 13.212], [6.915, 0.45, 17.31], [4.849, 9.371, 18.016], [1.114, 7.918, 16.104], [9.093, 6.651, 18.676], [7.398, 5.384, 16.542], [4.941, 5.729, 12.924], [4.15, 10.268, 12.996], [9.418, 1.61, 17.639], [0.182, 5.398, 16.302], [0.1, 0.088, 16.338], [9.612, 1.039, 16.359], [9.198, 3.882, 14.653]]}, "structure_after_r2SCAN": {"cell_angstrom": [10.5, 10.5, 29.0], "elements": "Si O O O O O O O O O Si Si O Si O O O O O Si O O Si Si Si O O Si O O O O O Si Si Si Si O O O Si O Si O O Si O Si O O O O O O O Si Si O O Si O Si Si O O Si O O O O O Si Hf Hf O Hf Hf O O O Hf O Hf O O O O O O O O O O O Hf Hf O O O O O O O O O O O Hf O O O Hf O Hf Hf O Hf O O Hf O Hf Hf O O Hf O O Hf O O Hf Hf O Hf O O O Hf O Hf O O Hf Ba O B O Ba Ba O Ba O O Ba O O O O B Ba", "tags": "01001000000011111010000110011010001111010101011010101011001001100001111011121212221222222221112211222112122112121211121212221112211121211112122111111111111111111", "positions_angstrom": [[1.001, 0.464, 6.038], [0.743, 9.148, 9.701], [0.733, 9.462, 5.411], [10.414, 1.648, 5.696], [2.755, 8.666, 11.442], [9.079, 9.995, 8.375], [3.467, 5.588, 7.25], [7.79, 6.24, 5.05], [2.524, 7.428, 5.425], [0.857, 7.606, 7.363], [3.625, 1.691, 6.501], [9.263, 5.832, 5.632], [9.869, 2.04, 12.402], [4.156, 9.488, 11.548], [6.501, 1.46, 12.137], [6.634, 4.039, 11.386], [7.158, 6.566, 11.393], [1.061, 4.887, 7.599], [4.099, 8.411, 14.598], [0.24, 6.236, 7.992], [2.949, 3.075, 6.988], [9.174, 3.035, 7.729], [0.988, 7.881, 5.76], [7.818, 5.108, 11.02], [2.444, 3.825, 11.058], [4.939, 6.402, 5.102], [7.831, 2.153, 5.672], [4.664, 9.956, 14.383], [0.062, 6.377, 9.569], [4.55, 7.909, 7.182], [5.19, 2.119, 9.872], [6.599, 3.22, 7.729], [0.977, 0.293, 7.644], [2.572, 4.368, 7.862], [0.44, 1.418, 11.446], [0.065, 10.394, 8.902], [0.176, 6.054, 11.14], [7.432, 8.971, 10.242], [10.41, 6.859, 5.04], [5.341, 8.35, 11.791], [3.802, 6.824, 6.217], [7.776, 2.324, 9.914], [9.294, 2.764, 6.106], [8.04, 4.848, 9.421], [5.089, 1.95, 5.834], [6.396, 7.792, 10.709], [2.774, 4.095, 9.451], [7.906, 3.385, 8.706], [0.773, 10.329, 12.001], [3.947, 0.714, 7.735], [3.615, 3.952, 12.107], [9.305, 6.053, 7.257], [10.409, 1.111, 9.928], [6.349, 5.993, 7.212], [1.766, 2.34, 11.236], [6.462, 2.431, 10.918], [7.565, 9.588, 8.706], [6.233, 4.165, 5.275], [0.423, 7.562, 11.819], [6.339, 5.727, 5.605], [6.504, 0.295, 8.48], [4.999, 0.742, 9.02], [1.169, 8.936, 11.246], [2.498, 0.951, 5.59], [7.126, 8.416, 7.686], [6.422, 2.822, 6.142], [9.533, 4.225, 5.38], [9.311, 5.314, 11.667], [5.578, 7.192, 9.472], [1.362, 5.033, 11.458], [4.448, 10.145, 10.103], [5.906, 7.376, 7.917], [2.724, 2.704, 19.177], [9.656, 2.717, 19.187], [9.435, 0.548, 14.743], [9.736, 6.952, 22.841], [6.331, 8.121, 19.109], [2.733, 8.206, 21.257], [2.761, 9.287, 17.578], [2.736, 0.232, 21.452], [4.485, 9.618, 21.74], [6.235, 8.206, 21.259], [8.102, 5.466, 17.957], [0.989, 5.802, 23.265], [4.485, 2.995, 23.212], [9.736, 5.48, 21.455], [0.986, 8.242, 23.214], [6.234, 2.956, 21.255], [7.982, 2.994, 23.211], [7.985, 8.245, 23.216], [4.487, 0.555, 23.265], [4.517, 6.183, 15.986], [4.634, 6.887, 19.16], [11.332, 1.491, 19.256], [4.486, 4.367, 21.74], [0.986, 9.617, 21.743], [9.921, 9.339, 17.564], [2.362, 6.542, 18.004], [0.986, 2.994, 23.21], [7.985, 0.555, 23.27], [2.736, 2.957, 21.256], [7.929, 9.389, 19.538], [2.878, 3.995, 17.542], [4.486, 5.804, 23.268], [6.715, 6.972, 17.397], [9.735, 8.206, 21.259], [6.238, 0.231, 21.451], [1.07, 0.04, 17.797], [7.975, 6.87, 19.458], [6.234, 5.481, 21.452], [6.231, 4.395, 17.773], [7.985, 9.617, 21.745], [1.037, 9.099, 19.569], [2.737, 6.952, 22.839], [6.204, 2.764, 19.045], [8.04, 4.15, 19.63], [5.763, 7.811, 15.807], [9.735, 0.23, 21.456], [4.506, 9.411, 19.581], [6.236, 1.702, 22.839], [9.663, 3.952, 17.604], [9.735, 1.703, 22.84], [6.235, 6.952, 22.841], [7.984, 5.806, 23.265], [4.446, 1.575, 19.438], [4.422, 0.304, 17.782], [7.99, 1.707, 18.946], [0.986, 0.555, 23.266], [2.737, 1.704, 22.839], [1.042, 4.098, 19.539], [2.697, 1.389, 17.56], [2.917, 8.092, 19.177], [7.984, 4.368, 21.74], [6.258, 9.676, 14.613], [0.987, 4.368, 21.74], [7.072, 7.02, 14.57], [5.79, 1.699, 17.348], [7.383, 4.778, 13.88], [9.589, 8.18, 19.145], [2.738, 5.482, 21.449], [0.939, 5.067, 17.604], [4.482, 8.246, 23.211], [9.735, 2.956, 21.257], [4.413, 5.372, 17.863], [2.762, 2.621, 15.283], [4.1, 0.442, 15.498], [7.623, 5.752, 14.794], [4.4, 4.114, 19.599], [8.154, -0.213, 12.737], [7.84, 0.268, 16.809], [5.753, 9.232, 17.358], [1.794, 7.717, 15.507], [10.071, 6.531, 18.039], [8.384, 5.509, 15.898], [5.072, 5.618, 13.152], [4.182, 10.418, 12.863], [10.434, 1.47, 16.672], [1.114, 4.946, 15.657], [1.132, -0.188, 15.602], [10.496, 0.584, 15.571], [9.511, 3.471, 14.611]]}, "run_times": ["melt and quench of 2 cells with the learned potential PET-MAD, 64 runs (161 atoms): 2,412 to 5,776 s each on 4 vCPUs (AMD EPYC, Intel Xeon).", "r²SCAN relaxation, 127 runs (161 atoms): 145 to 1,361 s each on 16 vCPUs (AMD EPYC, Intel Xeon).", "HSE06 single point, 4 runs (161 atoms): 415 to 1,049 s each on 16 vCPUs (AMD EPYC, Intel Xeon)."]}